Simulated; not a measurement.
{"step": "CH2CO* → CH2* + CO*", "face": "CoSi₂(111)", "about": "Part of a network of reactions for the thermal atomic layer deposition of CoSi2 on itself. The slab was cut from the crystal at rev-vdW-DF2's lattice (a = 5.349 Å), and is 10.7 Å thick, with its lowest 50% of atoms held and Si outermost. In rev-vdW-DF2 it had the lowest surface energy of 18 endings of 9 low-index faces that aren't polar, each in its smallest cell, at chemical potentials midway between those of the film's equilibria with its two neighbouring solids. In rev-vdW-DF2's tests of this slab with Cl, CO and an adatom, a finer k-mesh than the energies' moved an energy of adsorption by up to 0.02 eV (1.6%), a wider cell (where the site was the same) by 0.01 eV (1.2%), and more held layers by 0.09 eV (7.5%), where the percentages are of those energies' mean size.", "method": "Plane-wave PAW DFT in our DFT code. rev-vdW-DF2 made the structures and vibrations, from starts that learned potentials proposed, and r²SCAN+rVV10, optB88-vdW and RPBE are single points on those structures. optB88-vdW is close kin to rev-vdW-DF2, so their agreement shows little, and RPBE has no dispersion, so it binds large fragments too weakly. A star marks what is adsorbed. Each fragment is alone in its cell on a clean face, where a film that grows is crowded and rough. Energies are electronic, with no zero-point energy unless they say so. The slab is Co36Si72, with its lowest 54 atoms held, in a cell of 1.12 nm² by 27.5 Å, with a dipole correction. Its k-mesh is 2×2 shifted for structures and 3×3 shifted for energies, which are extrapolated from a Gaussian smearing of 0.2 eV. Each energy had a search for lower electronic states. rev-vdW-DF2's also tested for a magnet, and the other methods have spin only where it found one. Wavenumbers are with the slab held still, so by the reduced mass the stretch of a bond to one of its atoms is too low, by up to about half where that atom is much the lighter. Reactants and products are each at their lowest found, and apart, from runs that aren't among those timed here. Free molecules and solids were relaxed in rev-vdW-DF2 too, in cells and meshes of their own, and each method has one cutoff for them and the slab. Atoms count as bonded within 1.22 times the sum of their covalent radii plus 0.1 Å, and hollows of different stacking aren't told apart.", "search": "The learned potential PET-MAD began 18 scans and 40 guesses with the bonds half made, and refined the lowest, which it also tried at 24 other places. Another learned potential climbed from 32 copies of the lowest tops. DFT tried 2 of the lowest paths, and a lower one may exist. Moves between sites and conformers are taken to be faster than the step. One calculator jumped between all these structures, which is the likely cause of any warning on its trajectory's energy.", "known_errors": ["Against 15 barriers of small molecules on Ru, Rh, Ir and NiAl, derived from measurements (three are those of functionals that match molecular beams, one of them RPBE), the mean absolute error was 0.41 eV (46% of the mean size) in rev-vdW-DF2, 0.50 (55%) in r²SCAN+rVV10, 0.35 (39%) in optB88-vdW and 0.16 (18%) in RPBE. On average rev-vdW-DF2 put the 7 from the gas 0.56 eV (77%) too low, the 5 splittings on the surface 0.29 eV (31%) too low and the 3 recombinations 0.28 eV (22%) too high. In rev-vdW-DF2, 29 differences between them of over 0.2 eV (0.87 on average) were 58% off, and 86% had the right sign. So rev-vdW-DF2 missed our pass mark (0.2 eV and 25%, with differences under 50% off and 85% right in sign). RPBE met it. Trends between faces are barely tested. No measured case had a halogen, a precursor or a large ligand, or was on Mo or a silicide.", "A random 162 steps were searched again on PET-MAD alone, about three times as hard and from another seed. In rev-vdW-DF2 its top was over 0.1 eV lower (about 14% of a typical barrier) in 24, and that much higher in 11. Only 10 of the lower ones were converged saddles that lead to the products, and those were at most 0.5 eV lower.", "As a test of the program alone, VASP made r²SCAN+rVV10 single points on the same structures for 1099 steps of smaller fragments without spin. Its barriers differed from our DFT code's by a mean 0.004 eV (0.6% of their mean size), and by at most 0.03."], "outcome": "The top is a saddle that was converged on DFT's forces, with a negative curvature along its mode. DFT relaxations from its two sides gave the structures before and after it. Those could stop at 0.05 eV/Å, so either may be a shelf and no true minimum. The C–C distance is already 2.20 Å in the minimum before this saddle, which is past what counts as a bond. DFT also followed that first stretch, and its top lies 0.46 eV lower in rev-vdW-DF2.", "top_above_the_reactants_eV": {"rev-vdW-DF2": 1.11, "r²SCAN+rVV10": 1.14, "optB88-vdW": 1.06, "RPBE": 1.02, "range": "0.12 eV, 11% of their mean size (0.08 eV without RPBE)"}, "top_above_the_free_molecule_eV": {"rev-vdW-DF2": -0.6, "r²SCAN+rVV10": -0.88, "optB88-vdW": -0.58, "RPBE": 0.1, "range": "0.98 eV, 181% of their mean size (0.30 eV without RPBE)", "signs": "differ, but only by RPBE's"}, "reaction_energy_eV": {"rev-vdW-DF2": -0.13, "r²SCAN+rVV10": -0.18, "optB88-vdW": -0.15, "RPBE": -0.3, "range": "0.17 eV, 89% of their mean size (0.05 eV without RPBE)", "signs": "agree"}, "rates": {"about": "By transition-state theory, at kT/h over the highest in free energy of the top and the two sides, with no tunnelling, diffusion or count of equivalent paths. Where two fragments meet, a constant is per site, and is to be multiplied by both coverages. The adsorbate's atoms vibrate harmonically on a rigid slab, with imaginary modes and those under 50 cm⁻¹ raised to that, which understates the entropy of what is loosely bound.", "°C": [200, 300, 400], "forward": {"rev-vdW-DF2_zero_point_change_to_the_top_eV": -0.07, "rev-vdW-DF2_prefactor_over_the_top_at_300_°C_per_s": "2.8e+13", "log10_rate_constant_per_s": {"rev-vdW-DF2": [2.2, 4.3, 5.7], "r²SCAN+rVV10": [1.9, 4.0, 5.5], "optB88-vdW": [2.8, 4.8, 6.1], "RPBE": [3.2, 5.1, 6.4], "range": [1.3, 1.1, 0.9], "range_without_RPBE": [0.9, 0.8, 0.6]}}, "backward": {"rev-vdW-DF2_zero_point_change_to_the_top_eV": -0.02, "rev-vdW-DF2_prefactor_over_the_top_at_300_°C_per_s": "2.2e+12", "log10_rate_constant_per_s": {"rev-vdW-DF2": [-0.8, 1.5, 3.2], "r²SCAN+rVV10": [-1.6, 0.8, 2.6], "optB88-vdW": [-0.4, 1.9, 3.4], "RPBE": [-1.6, 0.9, 2.6], "range": [1.2, 1.1, 0.8], "range_without_RPBE": [1.2, 1.1, 0.8]}}, "from_the_gas": {"about": "Of an ideal gas that is trapped at every collision, and then either leaves or takes this step, on 15 sites a nm².", "collisions_per_site_and_s_at_10_Pa": [12000.0, 11000.0, 10000.0], "log10_chance_per_collision": {"rev-vdW-DF2": [0.0, -0.1, -0.4], "r²SCAN+rVV10": [0.0, 0.0, 0.0], "optB88-vdW": [0.0, -0.2, -0.5], "RPBE": [-6.1, -5.8, -5.5], "range": [6.1, 5.8, 5.5], "range_without_RPBE": [0.0, 0.2, 0.5]}}}, "in_rev-vdW-DF2": {"apart": {"CH2CO*": "C to 1 Si; C to 1 Co and 2 Si; O to 1 Si", "CH2*": "C to 1 Co and 1 Si", "CO*": "C to 1 Co"}, "along_the_path": {"before": {"eV_against_the_top_on_the_structures_mesh": -0.48, "parting_C1–C4_Å": 2.2, "bonded": "C to 1 Co and 1 Si; C to 1 Co"}, "top": {"eV_against_the_top_on_the_structures_mesh": 0.0, "parting_C1–C4_Å": 2.45, "bonded": "C to 1 Co and 1 Si; C to 1 Si"}, "after": {"eV_against_the_top_on_the_structures_mesh": -1.16, "parting_C1–C4_Å": 4.58, "bonded": "C to 1 Co and 1 Si; C to 1 Co"}}, "at_the_top": {"bonds_to_the_slab_Å": {"C1–Si(s)": [1.82], "C1–Co(s)": [2.11], "C4–Si(s)": [1.85]}, "own_bonds_Å": {"C1–H2": 1.1, "C1–H3": 1.1, "C4–O5": 1.17}, "bader_charge_e": -1.45, "bader_charges_e": {"C1": -0.93, "H2": 0.03, "H3": 0.04, "C4": 0.47, "O5": -1.07}, "work_function_eV": {"clean": 5.15, "with_it": 5.09}, "d_band_centre_of_the_bonded_atoms_when_clean_eV": -1.26, "largest_move_of_a_slab_atom_Å": 0.28, "wavenumbers_cm-1": "113i 98 156 257 319 336 401 641 682 790 877 1330 1874 2961 3056", "structure_Å": "C1 0.00 0.00 1.38; H2 -0.47 -0.82 1.93; H3 0.30 0.83 2.03; C4 -2.42 0.37 1.52; O5 -2.51 0.96 2.52; Co(s) -0.93 0.63 -0.41; Si(s) 1.10 -0.56 0.04; Si(s) -2.92 -0.56 0.00"}}, "notes": ["No barrier was sought between the gas and its adsorbed state."], "run_times": ["a search for a fragment's poses with the learned potential PET-MAD (113 atoms): 876 s on 16 vCPUs (AMD EPYC).", "a search for a step's saddles with the learned potential PET-MAD (113 atoms): 3,441 s on 16 vCPUs (AMD EPYC).", "rev-vdW-DF2 search for a saddle and its ends in our DFT code, with the learned potential PET-MAD choosing the steps, 3 runs (113 atoms): 358 to 1,110 s each on 16 vCPUs (AMD EPYC, Intel Xeon).", "rev-vdW-DF2 relaxation of a slab in our DFT code (108 atoms): 32 s on 16 vCPUs (AMD EPYC).", "rev-vdW-DF2 single point on a slab in our DFT code, with a search for lower electronic states, 3 runs (108 to 113 atoms): 19 to 410 s each on 16 vCPUs (AMD EPYC).", "r²SCAN+rVV10 single point on a slab in our DFT code, with a search for lower electronic states, 2 runs (108 to 113 atoms): 115 to 257 s each on 16 vCPUs (AMD EPYC).", "optB88-vdW single point on a slab in our DFT code, with a search for lower electronic states, 2 runs (108 to 113 atoms): 45 to 69 s each on 16 vCPUs (AMD EPYC).", "RPBE single point on a slab in our DFT code, with a search for lower electronic states, 2 runs (108 to 113 atoms): 34 to 66 s each on 16 vCPUs (AMD EPYC).", "searches for saddles and their ends with a learned potential, and not DFT (113 atoms): 15 s on one shared H100.", "rev-vdW-DF2 force constants of an adsorbate by finite differences in our DFT code (113 atoms): 607 s on 16 vCPUs (AMD EPYC)."]}